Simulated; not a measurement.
{"formula": "Zr5ZnGe3", "space_group": "P6_3/mcm", "property": "orbital make-up of the electronic states", "method": {"name": "r²SCAN, with Löwdin's projections of the states", "program": "our DFT code", "known_error": "In our tests on 61 crystals, our DFT code and VASP agreed within 0.05 eV on a centre and 1 point on a share nine times in ten, but another choice of orbitals often changes a share by 10 to 60% of itself, and typically moves a centre by 0.1 eV, or by 0.3 for an early metal's d and 0.7 for a metal's p."}, "notes": ["Our DFT code projects the states on free atoms' orbitals, made orthogonal by Löwdin's method, and our own script averages over energy, so counts and shares are approximate.", "A shell's centre is the mean energy of the middle 80% of its filled states, over all its element's atoms, and its marks are the means around their 10% and 90% points. Its count includes its share of the bonds, so a formally empty shell has one too.", "In our tests against measurement (in arXiv:1505.05245 and arXiv:2007.11150), r²SCAN put the d states of Zn and Cd 1.6 to 3.2 eV too high.", "Energies are from the Fermi level, and states are counted down to −17 eV. A shell may have gaps between its marks, so its centre is a mean and needn't be a level. Weight in a distant band can pull a mark far out, and the centre too.", "Densities of states are of both spins, and are converged to about 5%, except beside narrow peaks and in dips. Those at the Fermi level are averaged over about 0.1 eV, so beside a steep edge they take in its tail.", "The rest of the states lies in shells that aren't named, such as most elements' outer s, or in no orbital, as between the atoms. Most metals' empty p shells aren't projected on, so their neighbours' counts and shares take in part of that weight."], "values": {"filled_shells": {"Zr 4d": {"electrons_per_atom": 3.2, "centre_eV": -1.79, "lower_mark_eV": -5.6, "upper_mark_eV": -0.3}, "Zn 3d": {"electrons_per_atom": 9.9, "centre_eV": -7.52, "lower_mark_eV": -7.8, "upper_mark_eV": -7.3}, "Ge 4s": {"electrons_per_atom": 1.4, "centre_eV": -8.76, "lower_mark_eV": -9.6, "upper_mark_eV": -6.3}, "Ge 4p": {"electrons_per_atom": 3.1, "centre_eV": -2.66, "lower_mark_eV": -4.5, "upper_mark_eV": -1.3}}, "states_at_the_fermi_level_per_eV_per_atom": 0.64, "mean_states_per_eV_per_atom_in_ranges_from_the_fermi_level": {"−1.5 to 0 eV": 0.7, "−0.3 to 0 eV": 0.75, "0 to 0.3 eV": 0.6, "0 to 1.5 eV": 0.45}, "shares_at_the_fermi_level_percent": {"Zr 4d": 83, "Ge 4p": 7, "Ge 4s": 1, "the rest": 9}, "states_at_the_fermi_level_per_eV_per_atom_of_its_element": {"Zr 4d": 0.95, "Zn 3d": 0.013, "Ge 4s": 0.011, "Ge 4p": 0.14}}, "structure": {"cell": {"a": 8.291, "c": 5.7}, "sites": [["Zr", "4d", "1/3", "2/3", 0], ["Zr", "6g", 0.276, 0, 0.25], ["Zn", "2b", 0, 0, 0], ["Ge", "6g", 0.6197, 0, 0.25]], "relaxed_in": "r²SCAN", "starting_structure": "a guess, made by putting other elements into another crystal's structure, and relaxing or resizing it with learned potentials"}, "ground_state": {"method": "r²SCAN", "program": "our DFT code", "energy_above_hull_meV_per_atom": 44, "magnetic_order": "none"}, "notes_on_the_results": {"notes": ["Within 1.5 eV of the Fermi level the density of states, per eV and atom and averaged over about 0.1 eV, is highest (0.92) at −0.65 eV. Within 1.5 eV of the Fermi level it is lowest (0.33) at +0.65 eV."]}, "run_times": {"this_property": ["Our DFT code, r²SCAN single point with density of states (18 atoms, 150 k-points, 972-point k-mesh for the density of states): 55 s on 16 vCPUs (Intel Xeon)."]}}